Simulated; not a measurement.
{"formula": "IrSn", "space_group": "P6_3/mmc", "property": "surface energy and work function", "of": {"face": "(0 0 0 1)", "termination": "half a plane of Ir, with Sn at 1.41 Å beneath it as cut"}, "method": {"name": "r²SCAN on a slab", "program": "dft", "known_error": "In our r²SCAN tests, work functions were 0.2 eV too low on average and up to 0.7 (37 faces of 16 crystals), and five elements' mean surface energies within 21% of measurement; compounds' are untested."}, "notes": ["The surface stress is rough: in our test on one face of a metal, it went from 0.8 to 1.9 N/m with the mesh and the thickness.", "The cut leaves half of one plane on each side, and a face that ends in a whole plane can have very different values.", "The cut breaks 21.8 Ir–Sn (2.70 Å) and 7.3 Ir–Ir (2.82 Å) bonds per nm², for the two new faces together.", "The slab is bare and stoichiometric. A learned potential (PET-OMat) chose its cut and starting positions, from which r²SCAN relaxed it. A reconstruction may have been missed, and no other thickness was tried.", "The values leave out spin–orbit coupling."], "values": {"surface_energy_J_per_m2": 2.02, "work_function_eV": 3.77, "tensile_surface_stress_averaged_over_directions_N_per_m": 0.4, "outer_atoms_move_out_from_slab_middle_A": {"Ir": -0.24}}, "structure": {"cell": {"a": 3.989, "c": 5.634}, "sites": [["Ir", "2a", 0, 0, 0], ["Sn", "2c", "1/3", "2/3", 0.25]], "relaxed_in": "r²SCAN", "starting_structure": "a measured one from the Crystallography Open Database", "slab": {"atoms": 24, "thickness_A": 16.9, "surface_cell": {"a": 3.99, "b": 6.91, "gamma": 90.0}}}, "ground_state": {"method": "r²SCAN", "program": "dft", "energy_above_hull_meV_per_atom": 0, "magnetic_order": "none"}, "notes_on_the_results": {"notes": ["Another cut of this face gives 2.1 J/m², as the mean of its two sides."]}, "run_times": {"this_property": ["The learned potential PET-OMat, first guess at the structure, which DFT may not use (4 atoms): 9 s on 4 vCPUs (AMD EPYC).", "The learned potential PET-OMat, screening and relaxations of candidate slabs, 3 runs (at most 112 atoms): from 22 s (1 face) to 1.8 min (13 faces) on 16 vCPUs (AMD EPYC), summing to 2.9 min.", "r²SCAN relaxation in a fixed cell, 5 runs (cell with vacuum): from 47 s (12 atoms, 100 k-points, 5 steps) to 14 min (40 atoms, 30 k-points, 7 steps) on 16 vCPUs, summing to 28 min.", "r²SCAN single point, 6 runs: from 21 s (8 atoms, 1,344 k-points) to 3.9 min (40 atoms, 56 k-points, cell with vacuum) on 16 vCPUs (AMD EPYC), summing to 9.3 min.", "r²SCAN single point, 4 runs: from 24 s (4 atoms, 2,352 k-points) to 2.3 min (4 atoms, 2,576 k-points) on 4 vCPUs, summing to 4.5 min.", "Together these used 11 vCPU-hours.", "These runs were for 5 cuts of its faces together."]}}